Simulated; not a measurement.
{"formula": "BiScO3", "space_group": "Pnma", "property": "Bader charges", "method": {"name": "r²SCAN, with Bader's analysis of the density", "program": "our DFT code", "known_error": "In our tests on over 100 crystals, our DFT code's and VASP's mean charges of an element differed by 0.01 e in the median, and by about 0.3 e at most, in perchlorates, where our DFT code's match a calculation with all the electrons."}, "notes": ["A Bader charge is not an oxidation state: in a salt it's usually smaller, and in an alloy it also counts how the atoms share the space.", "Our own script averages the atoms' charges, and gives any maximum of the density on a bond between two like atoms of a non-metal or metalloid to those atoms.", "The values leave out spin–orbit coupling.", "The remaining notes are on the crystal's structure and ground state.", "With spin–orbit coupling a gap in r²SCAN is usually too narrow, so it needn't be nearer the real one than the gap without."], "caution": "The crystal's structure or ground state is in some doubt; see the notes after the results.", "values": {"mean_charges_e": {"Bi": 1.88, "Sc": 2.11, "O": -1.33}, "mean_basin_volumes_Å3": {"Bi": 19.3, "Sc": 8.4, "O": 13.7}}, "structure": {"cell": {"a": 11.66, "b": 16.195, "c": 5.834}, "sites": [["Bi", "4c", 0.111, 0.25, 0.1883], ["Bi", "4c", 0.3792, 0.25, 0.8206], ["Bi", "8d", 0.1349, 0.0007, 0.321], ["Sc", "8d", 0.1212, 0.1251, 0.7542], ["Sc", "8d", 0.1285, 0.6247, 0.7509], ["O", "4c", 0.1626, 0.25, 0.8207], ["O", "4c", 0.3255, 0.25, 0.1829], ["O", "8d", 0.0092, 0.1482, 0.0369], ["O", "8d", 0.015, 0.6543, 0.4661], ["O", "8d", 0.0815, 0.5007, 0.6852], ["O", "8d", 0.233, 0.1043, 0.4671], ["O", "8d", 0.2551, 0.0927, 0.9731]], "relaxed_in": "r²SCAN", "starting_structure": "a measured one from the Crystallography Open Database"}, "ground_state": {"method": "r²SCAN", "program": "our DFT code", "energy_above_hull_meV_per_atom": 25, "magnetic_order": "none"}, "notes_on_the_results": {"notes": ["The remaining notes are on the crystal's structure and ground state.", "The ground state's band edges weren't searched for again with spin–orbit coupling, so its gap with that may be too wide.", "Without spin–orbit coupling, a wide gap in r²SCAN of an oxide of Bi is typically within about 10% of the measured edge of absorption."]}, "run_times": {"this_property": ["Our DFT code, r²SCAN single point with Bader charges (80 atoms, 40 k-points): 95 s on 16 vCPUs (AMD EPYC)."]}}